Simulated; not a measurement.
{"title": "A matched pair for the selective deposition of Mo: MoCp₂H₂, with no inhibitor, on W(110) and on Si₃N₄", "precursor": "MoCp₂H₂ [bis(cyclopentadienyl)dihydridomolybdenum]", "co-reactant": "H₂ [hydrogen]", "series": ["Selective deposition: each precursor, with no inhibitor, on two surfaces. The first is bare W(110), and the second is amorphous Si₃N₄ with 4.3 NH₂ and 4.3 NH per nm²"], "method": "Plane-wave PAW DFT, on periodic slabs. Learned potentials quenched any glass and proposed the poses and paths, and r²SCAN+rVV10 refined the lowest, so it gives the structures, bond lengths and charges. The other functionals' energies are single points on those structures, with hybrids only where the slab has a gap. A lower pose or path may exist, and only a few sorts of first reaction were searched.", "known_errors": "Such calculations failed our test of whether they predict a measured selectivity. A kinetic rule, which we fixed beforehand, turned their energies into a call of growth on one surface, on the other, or with no selectivity. It was right for 22 of 50 published cases (44%), where always saying “no selectivity” is right for 25. Of the 25 selective cases it got 6 and had 3 backwards, and it called 9 of the other 25 selective. Where all the functionals agreed it was right for 19 of 38. On 24 further cases it got 11, as does that same guess. This tests the slabs, the energies and that rule together, and says nothing of any one energy's accuracy. The simpler comparisons of rates that are given here weren't tested themselves, and neither they nor the methods' agreement should be read as a forecast of whether or where a film grows. Each surface is one small, ideal patch, which is taken to stay as it is. A rate is that of the most reactive site that was found, however scarce, so a face with few such sites can seem as reactive as one with many. Steps, grain boundaries, dirt, later reactions, the precursor's decomposition in the gas and the growth of nuclei are left out, so a ratio of first steps' rates isn't a film's selectivity. This method's transition states missed our check against measurements: r²SCAN+rVV10 put 18 of 19, mostly of small molecules on silicon and metals, lower against the gas than experiments do, and was off by 0.38 eV on average (76% of their mean size, or 3.7 decades in a rate at 250 °C), and rev-vdW-DF2 by 0.30 eV (59%). A second check judged r²SCAN+rVV10's mean errors by pass marks that we fixed beforehand. Its measurements are mostly of small molecules, and its desorptions mostly of weakly bound ones, near 200 K. The 55 free-energy barriers to desorption from metals were 22% off, mostly too high, which passes, but is no better than guessing one value for all (rev-vdW-DF2 was 30% off, mostly too low, and misses). Without Au and Ag r²SCAN+rVV10's error is 32%, which would miss. The 31 on bare oxides and graphite were 18% off, which passes (rev-vdW-DF2 was 29% off, and misses). The 20 prefactors of desorption were 1.5 decades off, mostly too high, which only just passes, but is no better than guessing one value for all. The 16 free-energy barriers to a first reaction on metals were 26% off, mostly too low, which misses (rev-vdW-DF2 was 26% off, mostly too low, and misses). The 14 free-energy barriers to a layer's decomposition on metals were 51% off, mostly too high, which misses, and is no better than guessing one value for all (rev-vdW-DF2 was 50% off, and misses). The worst was four times too high, in a perfect layer that left its fragments no free site, and 3 more layers gave no value. The 10 chances that a precursor reacts at a collision were 4.2 decades off, too high in 8, which misses, and is no better than guessing one value for all (rev-vdW-DF2 was 4.0 decades off, too high in 8, and misses). About half of those references are our estimates from the dose that saturates a face, whereas the calculation is for its best site. The 12 chances that H₂ or CH₄ reacts at a collision with a metal were 1.6 decades off, too high in 12, which passes (rev-vdW-DF2 was 1.0 decades off, too high in 10, and passes). The 43 full layers' densities were 27% off, which misses. On metals the outcome was right for 42 of 43 molecules that react on heating, and 18 of 27 that leave whole, which misses. Another 5 of its slowest cases hadn't ended. No rate was checked for a precursor of Mo, Ru or Hf, on a native oxide, or for any precursor on a layer. The Si₃N₄ slab isn't in its lowest form. The values here count from the slab as it was prepared, unless they say otherwise.", "definitions": "Energies are electronic ones, in eV, with no zero-point term. A binding energy, a top and a reaction energy count from the surface and the molecule apart, and are negative where they lie lower. A reaction's top is its highest saddle, or what stands in for one, and its products may lie higher still. Its barrier is that top above the whole molecule's bound state, as it's given. No barrier was searched between that state and the gas or a path's start, so the desorption barrier is taken as the binding's size. A reaction's values are those of the site where its path was followed, and its product may lie lower at another. A table of the fastest reaction's rates takes each method's own fastest at each temperature. A star marks what is bound to the surface, and ·H a molecule or ligand that has taken up a hydrogen.", "rates": {"about": "Rates are by transition-state theory, from each named method's energies on r²SCAN+rVV10's structures, with a value for each temperature. The spread is the range of the methods' logarithms. rev-vdW-DF2 and optB88-vdW are close kin, so their agreement shows little. Gases are ideal, with their translation, rigid rotation, symmetry number and spin. Calculated vibrations are r²SCAN+rVV10's harmonic ones, of the whole molecule and of the surface's light atoms that it engages. A small imaginary one counts as real, and any under 50 cm⁻¹ is raised to that. Estimated vibrations come from a rule of ours, which turns a gas's rigid motions into soft vibrations and is fitted to calculated ones, so their prefactors are only typical ones. On 919 calculated states, most of them outside that fit, it misses the free energy's thermal part by 12% on average (about 13-fold in a rate at 280 °C), and by far more with bulky ligands, so it's shifted to match a like calculated state where there is one. Where H₂ meets a precursor's fragment, the estimate for a top or an added product is instead the median of the like calculated ones, which misses those by 7% on average. Every site is taken to cover 0.2 nm², to match the calculated one, to ignore its neighbours and to trap each molecule that strikes it while it's empty. Desorption follows from that by detailed balance. “At once” marks a constant over kT/h, about 10¹³ s⁻¹, where this theory fails and no spread is given. A reaction's rate is how fast an unreacted site is converted for good, if that were its only reaction. A product can fall back until its by-product leaves, or until a further step uses it up, which is assumed to take a second. Only the time that a site spends unreacted is counted, so a rate can exceed that step's. An H atom that splits off an arriving molecule on a metal is assumed not to return. The rate includes the wait for a molecule, so it can't exceed the collisions, and methods that all reach that limit may still differ on the barrier. Tunnelling, other conformers and a weakly bound molecule's free gliding are left out, so the spread isn't the whole error. These are single steps on an ideal face, and not rates of growth.", "celsius": [150, 250, 350], "pressures_Pa": {"precursor": 10, "co-reactant": 100}}, "surfaces": {"W(110)": {"is": "bare W(110)", "work_function_eV": {"r²SCAN+rVV10": 4.99}}, "Si₃N₄": {"is": "amorphous Si₃N₄ with 4.3 NH₂ and 4.3 NH per nm²", "note": "This is one patch of 1.2 nm² of one glass, whose sites differ from each other and from other patches'. Its top has tetrahedra that share an edge, which may be unusually reactive.", "slab's_band_edges_from_the_vacuum_eV": {"r²SCAN+rVV10": {"highest_filled": -4.53, "lowest_empty": -0.76}, "HSE06-D3(BJ)": {"highest_filled": -5.15, "lowest_empty": -0.75}}}}, "precursor_on_the_clean_surfaces": {"W(110)": {"cell": "1.13 nm², 64 atoms before the gas, 3×3 k-points and 510 eV", "doubts": ["Some of these results are doubtful; see the notes after them."], "whole_molecule": {"held_by": "4 bonds between its Mo and the face's W, 8 bonds between its C and the face's W and 2 bonds between its H and the face's W", "shortest_distances_Å": {"its Mo to the face's W": 2.56, "its C to the face's W": 2.13, "its H to the face's W": 1.91}, "its_most_stretched_bond": "Mo–C, by 105%", "bader_charge_of_the_bound_molecule_e": -1.54, "binding_energy_eV": {"r²SCAN+rVV10": -5.46, "rev-vdW-DF2": -4.85, "optB88-vdW": -4.62, "spread": "0.84 eV (15%)"}, "vibrations": "calculated", "desorption": {"log10_prefactor_per_second_at_250_C": 18.5, "log10_rate_constant_per_second": {"r²SCAN+rVV10": [-47.4, -34.8, -26.3], "rev-vdW-DF2": [-40.1, -28.9, -21.3], "optB88-vdW": [-37.4, -26.7, -19.5], "spread": [10.0, 8.1, 6.8]}}}, "fastest_reaction_by_r²SCAN+rVV10_at_250_C": {"equation": "MoCp₂H₂ → MoH(C₅H₅)₂* + H*", "doubts": ["Some of these results are doubtful; see the notes after them."], "sort": "scission of its Mo–H bond", "lengths_at_its_top_Å": {"Mo–H, parting": 2.65}, "bader_charge_of_the_gas's_atoms_at_its_end_e": -1.84, "barrier_eV": {"r²SCAN+rVV10": 0.4, "rev-vdW-DF2": 0.38, "optB88-vdW": 0.36, "spread": "0.04 eV (10%)"}, "top_eV": {"r²SCAN+rVV10": -5.06, "rev-vdW-DF2": -4.47, "optB88-vdW": -4.26, "spread": "0.80 eV (16%)"}, "reaction_energy_eV": {"r²SCAN+rVV10": -5.64, "rev-vdW-DF2": -4.98, "optB88-vdW": -4.74, "spread": "0.90 eV (16%)"}, "vibrations": "calculated", "log10_prefactor_per_second_at_250_C": 13.7, "notes_on_the_results": {"doubts": ["By r²SCAN+rVV10 at 250 °C its H could return within a second, so its rate holds only if that H is carried off."]}}, "log10_rate_of_the_fastest_reaction_per_site_per_second": {"r²SCAN+rVV10": [4.2, 4.2, 4.1], "rev-vdW-DF2": [4.2, 4.2, 4.1], "optB88-vdW": [4.2, 4.2, 4.1], "spread": [0.0, 0.0, 0.0]}, "other_reactions": [{"equation": "MoCp₂H₂ → MoC₁₀H₁₀* + H* + H*, in which further bonds part too", "r²SCAN+rVV10": {"reaction_energy_eV": -4.5}, "notes_on_the_results": {"doubts": ["No barrier was found.", "Bonds other than its own changed too, and the energies include that."]}}], "notes_on_the_results": {"doubts": ["The bound molecule has a bond far longer than in the gas (Mo–C, by 105%), so it's only loosely called whole. Its binding, and the barriers that count from it, are those of a molecule that has already opened or partly come apart."]}}, "Si₃N₄": {"cell": "1.16 nm², 105 atoms before the gas, 1×1 k-points and 510 eV", "whole_molecule": {"held_by": "1 dihydrogen bond between its H and the face's H", "shortest_distances_Å": {"its H to the face's H": 1.98}, "bader_charge_of_the_bound_molecule_e": 0.03, "binding_energy_eV": {"r²SCAN+rVV10": -0.87, "rev-vdW-DF2": -0.76, "optB88-vdW": -0.96, "HSE06-D3(BJ)": -0.99, "ωB97M-V": -0.96, "spread": "0.23 eV (26%)"}, "vibrations": "calculated", "desorption": {"log10_prefactor_per_second_at_250_C": 17.2, "log10_rate_constant_per_second": {"r²SCAN+rVV10": [8.2, 9.9, 11.1], "rev-vdW-DF2": [9.5, 11.0, 11.9], "optB88-vdW": [7.1, 9.1, 10.4], "HSE06-D3(BJ)": [6.7, 8.7, 10.1], "ωB97M-V": [7.1, 9.1, 10.3], "spread": [2.8, 2.3, 1.8]}}}, "fastest_reaction_by_r²SCAN+rVV10_at_250_C": {"equation": "N–H* + MoCp₂H₂ → N–MoH₂(C₅H₅)* + CpH", "sort": "exchange of its C₅H₅ with the face's N–H", "lengths_at_its_top_Å": {"N–H, parting": 1.36, "H–C, forming": 1.33, "Mo–N, forming": 2.17}, "barrier_eV": {"r²SCAN+rVV10": 2.27, "rev-vdW-DF2": 2.12, "optB88-vdW": 2.08, "HSE06-D3(BJ)": 2.42, "ωB97M-V": 2.75, "spread": "0.67 eV (30%)"}, "top_eV": {"r²SCAN+rVV10": 1.4, "rev-vdW-DF2": 1.36, "optB88-vdW": 1.12, "HSE06-D3(BJ)": 1.42, "ωB97M-V": 1.79, "spread": "0.67 eV (48%)"}, "reaction_energy_with_the_by_product_in_the_gas_eV": {"r²SCAN+rVV10": 1.8, "rev-vdW-DF2": 1.73, "optB88-vdW": 1.5, "HSE06-D3(BJ)": 1.7, "ωB97M-V": 1.82, "spread": "0.32 eV (18%)"}, "the_same_with_the_product_settled_to_a_lower_form_which_the_rates_do_not_use_eV": {"r²SCAN+rVV10": 1.36, "rev-vdW-DF2": 1.35, "optB88-vdW": 1.15, "HSE06-D3(BJ)": 1.21, "ωB97M-V": 1.31, "spread": "0.21 eV (15%)"}, "desorption_barrier_of_the_by_product_eV": {"r²SCAN+rVV10": 1.24, "rev-vdW-DF2": 1.16, "optB88-vdW": 1.24, "HSE06-D3(BJ)": 1.14, "ωB97M-V": 1.03, "spread": "0.21 eV (17%)"}, "vibrations": "calculated", "log10_prefactor_per_second_at_250_C": 11.7}, "log10_rate_of_the_fastest_reaction_per_site_per_second": {"r²SCAN+rVV10": [-17.6, -14.6, -12.5], "rev-vdW-DF2": [-17.1, -14.1, -12.1], "optB88-vdW": [-14.3, -11.9, -10.2], "HSE06-D3(BJ)": [-17.9, -14.8, -12.6], "ωB97M-V": [-22.2, -18.3, -15.6], "spread": [7.9, 6.4, 5.4]}, "other_reactions": [{"equation": "N–H* + MoCp₂H₂ → N–MoH(C₅H₅)₂* + H₂", "r²SCAN+rVV10": {"top_eV": 1.82, "reaction_energy_with_the_by_product_in_the_gas_eV": -0.03}}]}}, "co_reactant_on_the_clean_surface": {"W(110)": {"cell": "1.13 nm², 64 atoms before the gas, 3×3 k-points and 510 eV", "doubts": ["Some of these results are doubtful; see the notes after them."], "whole_molecule": {"held_by": "2 bonds between its H and the face's W", "shortest_distances_Å": {"its H to the face's W": 1.87}, "its_most_stretched_bond": "H–H, by 21%", "bader_charge_of_the_bound_molecule_e": -0.18, "binding_energy_eV": {"r²SCAN+rVV10": -0.57, "rev-vdW-DF2": -0.42, "optB88-vdW": -0.35, "spread": "0.22 eV (39%)"}, "vibrations": "calculated", "desorption": {"log10_prefactor_per_second_at_250_C": 14.7, "log10_rate_constant_per_second": {"r²SCAN+rVV10": [8.5, 9.7, 10.5], "rev-vdW-DF2": [10.3, 11.1, 11.7], "optB88-vdW": [11.1, 11.8, 12.3], "spread": [2.6, 2.1, 1.8]}}}, "fastest_reaction_by_r²SCAN+rVV10_at_250_C": {"equation": "H₂ → H* + H*", "sort": "scission of its H–H bond", "lengths_at_its_top_Å": {"H–H, parting": 1.04}, "bader_charge_of_the_gas's_atoms_at_its_end_e": -0.98, "barrier_eV": {"r²SCAN+rVV10": 0.03, "rev-vdW-DF2": 0.04, "optB88-vdW": 0.05, "spread": "0.02 eV"}, "top_eV": {"r²SCAN+rVV10": -0.55, "rev-vdW-DF2": -0.38, "optB88-vdW": -0.3, "spread": "0.25 eV (45%)"}, "reaction_energy_eV": {"r²SCAN+rVV10": -1.77, "rev-vdW-DF2": -1.44, "optB88-vdW": -1.34, "spread": "0.43 eV (24%)"}, "vibrations": "calculated"}, "log10_rate_of_the_fastest_reaction_per_site_per_second": {"r²SCAN+rVV10": [6.3, 6.2, 6.2], "rev-vdW-DF2": [6.3, 6.2, 6.1], "optB88-vdW": [6.2, 6.2, 6.1], "spread": [0.1, 0.0, 0.1]}, "notes_on_the_results": {"doubts": ["The bound molecule has a bond far longer than in the gas (H–H, by 21%), so it's only loosely called whole."]}}}, "co_reactant_on_what_the_precursor_leaves_at_250_C": {"Si₃N₄": {"the_fragment": "It's the product of N–H* + MoCp₂H₂ → N–MoH₂(C₅H₅)* + CpH. The fragment is taken as given. By r²SCAN+rVV10 at 250 °C and 10 Pa it forms at 10^-14.6 s⁻¹ for each site. An atom that is called the face's may be the fragment's.", "cell": "1.16 nm², 117 atoms before the gas, 1×1 k-points and 510 eV", "doubts": ["Some of these results are doubtful; see the notes after them."], "whole_molecule": {"held_by": "2 bonds between its H and the face's Mo", "shortest_distances_Å": {"its H to the face's Mo": 1.82}, "its_most_stretched_bond": "H–H, by 19%", "bader_charge_of_the_bound_molecule_e": -0.14, "binding_energy_eV": {"r²SCAN+rVV10": -0.22, "rev-vdW-DF2": -0.19, "optB88-vdW": -0.19, "HSE06-D3(BJ)": -0.21, "ωB97M-V": -0.14, "spread": "0.08 eV (36%)"}, "vibrations": "calculated", "desorption": {"log10_rate_constant_per_second": {"r²SCAN+rVV10": ["at once", "at once", "at once"], "rev-vdW-DF2": ["at once", "at once", "at once"], "optB88-vdW": ["at once", "at once", "at once"], "HSE06-D3(BJ)": ["at once", "at once", "at once"], "ωB97M-V": ["at once", "at once", "at once"]}}}, "fastest_reaction_by_r²SCAN+rVV10_at_250_C": {"equation": "MoH₂(C₅H₅)* + H₂ → MoH₃(C₅H₅)* + H*, with that H on an atom that held the fragment", "doubts": ["Some of these results are doubtful; see the notes after them."], "sort": "scission of its H–H bond across the fragment's bond to the face", "lengths_at_its_top_Å": {"H–H, parting": 0.98, "H–N, forming": 1.38, "Mo–H, forming": 1.9}, "bader_charge_of_the_gas's_atoms_at_its_end_e": -0.03, "barrier_eV": {"r²SCAN+rVV10": 0.77, "rev-vdW-DF2": 0.76, "optB88-vdW": 0.82, "HSE06-D3(BJ)": 0.73, "ωB97M-V": 0.78, "spread": "0.09 eV (12%)"}, "top_eV": {"r²SCAN+rVV10": 0.55, "rev-vdW-DF2": 0.57, "optB88-vdW": 0.63, "HSE06-D3(BJ)": 0.52, "ωB97M-V": 0.64, "spread": "0.12 eV (22%)"}, "reaction_energy_eV": {"r²SCAN+rVV10": -0.09, "rev-vdW-DF2": -0.03, "optB88-vdW": -0.01, "HSE06-D3(BJ)": -0.16, "ωB97M-V": -0.16, "spread": "0.15 eV"}, "vibrations": "calculated", "log10_prefactor_per_second_at_250_C": 13.2, "notes_on_the_results": {"doubts": ["By r²SCAN+rVV10 at 250 °C its product mostly falls back, so its rate rests on the assumed further step, and would be higher if that is quicker."]}}, "log10_rate_of_the_fastest_reaction_per_site_per_second": {"r²SCAN+rVV10": [-10.4, -10.3, -10.2], "rev-vdW-DF2": [-11.2, -10.9, -9.6], "optB88-vdW": [-11.4, -11.1, -9.9], "HSE06-D3(BJ)": [-9.7, -9.7, -9.7], "ωB97M-V": [-9.6, -9.6, -9.7], "spread": [1.8, 1.5, 0.6]}, "other_reactions": [{"equation": "MoH₂(C₅H₅)* + H₂ → MoH₃* + CpH", "doubts": ["Some of these results are doubtful; see the notes after them."], "r²SCAN+rVV10": {"top_eV": 0.39, "reaction_energy_with_the_by_product_in_the_gas_eV": 2.35, "the_same_with_the_product_settled_to_a_lower_form_which_the_rates_do_not_use_eV": 2.17}, "notes_on_the_results": {"doubts": ["At 250 °C its product mostly falls back.", "Another proposed path, which might be lower, came to nothing in DFT."]}}], "notes_on_the_results": {"doubts": ["The face has rearranged under the bound molecule, in that 1 of its Mo–N bonds parted. The binding includes that, and no barrier to it was searched for.", "D3's coefficients for Mo switch near these structures, by a step of about 0.14 eV for each such atom, so HSE06-D3(BJ)'s values are less sure."]}}}, "comparison": {"about": "These are calculated steps on ideal slabs, and no forecast of whether or where a film grows, even where the methods agree. A rule that we built on such steps called 22 of 50 published cases of selective deposition rightly (44%), where always saying “no selectivity” gets 25. What follows comes from the same states as the rates above. The precursor's uptake is how often an empty site gains it for at least a second. Where the bound molecule stays that long, every collision is assumed to count, less any that a calculated saddle before that state turns back. Otherwise it's the collisions times the chance of its likeliest reaction that leaves its central atom there. It has a range where a product can fall back or carry that atom off, or where the whole molecule, if it ignored its neighbours, would fill most sites but leaves within a second, as the further step that uses that state up takes a second or no time. Where r²SCAN+rVV10 has a by-product leave within that second, its calculated exit is the further step, and gives no range.", "log10_of_the_precursor's_uptake_on_W(110)_over_that_on_Si₃N₄": {"r²SCAN+rVV10": [21.8, 18.7, 16.6], "rev-vdW-DF2": [21.3, 18.3, 16.2], "optB88-vdW": [18.5, 16.1, 14.3], "spread": [3.3, 2.6, 2.3]}, "at_250_C": "By r²SCAN+rVV10, on W(110) the precursor binds by 5.5 eV and stays, and is assumed to be taken up at every collision, which is an upper limit, as any barrier on its way in is left out. On W(110) its bound state already has a bond far longer than in the gas, and so is partly reacted. On Si₃N₄ the precursor is taken up by reacting (N–H* + MoCp₂H₂ → N–MoH₂(C₅H₅)* + CpH), at under 10^-10 s⁻¹. Its calculated uptake is at least tenfold faster on W(110) by all 3 methods."}, "run_times": {"about": "Measured hours of all the calculations that this pair draws on, most of which other records share. A card is a GPU.", "programs": ["dft", "dft", "PET-MAD-S 1.6.0", "simple-dftd3 1.7"], "r²SCAN+rVV10": {"core_hours": 707.31, "card_hours": 0.19}, "rev-vdW-DF2": {"core_hours": 28.38}, "optB88-vdW": {"core_hours": 28.44}, "HSE06-D3(BJ)": {"core_hours": 48.31}, "ωB97M-V": {"core_hours": 193.61, "card_hours": 0.01}, "searches, and other runs": {"core_hours": 232.86, "card_hours": 0.19}}}